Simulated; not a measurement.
{"formula": "HfZrTiIn", "space_group": "P4/nmm", "property": "magnetic moments under pressure", "method": {"name": "r²SCAN, from cells of slightly less and more volume with the shape and atoms relaxed, at 0 K", "program": "dft", "known_error": "In our tests of r²SCAN on three strongly magnetic metals, the net moment's fall with pressure was within 12% of the measured one in two of them, but three times too small in YFe₂, and in 29 crystals whose d ln m/d ln V was 1 or more, another meta-GGA found no magnetic order in half, and typically differed by a factor of two in the rest."}, "notes": ["The values leave out spin–orbit coupling."], "caution": "The crystal's structure or ground state is in some doubt; see the notes after the results.", "structure": {"origin_choice": 2, "cell": {"a": 4.267, "c": 9.195}, "sites": [["Hf", "2a", 0.75, 0.25, 0], ["Zr", "2c", 0.25, 0.25, 0.2565], ["Ti", "2b", 0.75, 0.25, 0.5], ["In", "2c", 0.25, 0.25, 0.7379]], "relaxed_in": "r²SCAN", "starting_structure": "a calculated one from the Alexandria database"}, "values": {"log_moment_slope_with_log_volume": 9.83, "hydrostatic_bulk_modulus_GPa": 95.6}, "ground_state": {"method": "r²SCAN", "program": "dft", "energy_above_hull_meV_per_atom": 52, "magnetic_order": "antiferromagnetic"}, "notes_on_the_results": {"notes": ["With 2% less and more volume (steps of 0.02 in ln V), and the shape and atoms relaxed, in the same magnetic order, the pressure changes by +1.96 and −1.86 GPa, which is a bulk modulus of 95.6 GPa. Each 1% of volume changes a by 0.27% and c by 0.46%.", "The integral of the spin density's size, which is 0.25 μB per atom, changes by −22.78% when squeezed and by +16.56% when stretched, so d ln m/d ln V is 9.83.", "The remaining notes are on the crystal's structure and ground state.", "DFT often gives a metal weak moments that the real one lacks, so this one's may not be real.", "In its magnetic order, a distortion strains the crystal by up to 0.3% and shifts atoms by up to 0.01 Å, which is averaged out in the structure that is given."]}, "run_times": {"this_property": ["r²SCAN relaxation in a fixed cell, 11 runs (16 atoms, 252 k-points, spin-polarised): from 1.7 min to 4.4 min (both of those: 3 steps) on 16 vCPUs (Intel Xeon), summing to 30 min."]}}